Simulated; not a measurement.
{"formula": "SrCuTiSe3", "space_group": "Cmcm", "property": "electric field gradients and quadrupole couplings", "method": {"name": "r²SCAN", "program": "dft", "known_error": "In our tests on 74 crystals, none a known magnet or with a U, 83 quadrupole couplings lay typically 10% from the measured ones, but small ones can be far off, and in four salts with nearly degenerate d orbitals Fe's Mössbauer splittings were mostly 1.6 to 3 times too large."}, "notes": ["The gradients are for atoms at rest. Vzz is the tensor's principal value of largest size. A coupling is the size of eQVzz/h, for the isotope's tabulated quadrupole moment Q (Stone, IAEA, INDC(NDS)-0833, 2021). A site's number counts its element's sites in the structure's order.", "The gradients are those of the magnetic state, whose order, uneven filling of the orbitals or slight distortion can give a site a gradient or an asymmetry that the structure's symmetry forbids. Where it makes a site's atoms differ, the largest is given. An NQR line leaves out the hyperfine field of that order, which would split it.", "The remaining notes are on the crystal's structure and ground state.", "r²SCAN can choose the wrong magnetic order, or give one to a crystal that really has none."], "caution": "Some of these results are doubtful; see the notes after them.", "values": {"sites": {"Sr": {"Vzz_1e21_V_per_m2": -1.02, "asymmetry": 0.78, "isotope": "87Sr", "quadrupole_coupling_size_MHz": 7.56, "highest_NQR_line_MHz": 1.19}, "Cu": {"Vzz_1e21_V_per_m2": 0.079, "asymmetry": 0.62, "Vzz_axis": "along a", "isotope": "63Cu", "quadrupole_coupling_size_MHz": 0.422, "highest_NQR_line_MHz": 0.224}, "Ti": {"Vzz_1e21_V_per_m2": -5.54, "asymmetry": 0.87, "isotope": "49Ti", "quadrupole_coupling_size_MHz": 33.1, "highest_NQR_line_MHz": 6.52}, "Se1": {"Vzz_1e21_V_per_m2": 2.69, "asymmetry": 0.58}, "Se2": {"Vzz_1e21_V_per_m2": 6.54, "asymmetry": 0.65}}}, "structure": {"cell": {"a": 3.958, "b": 13.346, "c": 9.928}, "sites": [["Sr", "4c", 0, 0.2442, 0.25], ["Cu", "4c", 0, 0.529, 0.25], ["Ti", "4a", 0, 0, 0], ["Se", "4c", 0, 0.9252, 0.25], ["Se", "8f", 0, 0.3686, 0.5518]], "relaxed_in": "r²SCAN", "starting_structure": "a calculated one from the Alexandria database"}, "ground_state": {"method": "r²SCAN", "program": "dft", "energy_above_hull_meV_per_atom": 54, "magnetic_order": "ferromagnetic", "kind_of_order_is_decided_in_this_method": false}, "notes_on_the_results": {"notes": ["By Löwdin's projections, Cu's d orbitals hold 9.77 electrons, and dxy + dx²−y² − (dxz + dyz)/2 − dz² is −0.02, with z along the axis of Vzz. These counts move charge from anions to cations, so they compare only between sites with like neighbours, and to about 0.03 electron. A positive imbalance makes Vzz more positive, but uneven p orbitals, which aren't counted, often outweigh it.", "Where the asymmetry is near 1, Vzz's sign and axis say little.", "The remaining notes are on the crystal's structure and ground state.", "The magnetic order is undecided, since the lowest states are too close to rank with confidence.", "Without a U, the gap in r²SCAN of a compound with moments on an open d shell can be several times too narrow."]}, "run_times": {"this_property": ["r²SCAN single point with electric field gradients (12 atoms, 160 k-points, spin-polarised): 31 s on 16 vCPUs (Intel Xeon).", "r²SCAN single point (12 atoms, 160 k-points, spin-polarised): 30 s on 16 vCPUs (Intel Xeon).", "Together these used 16 vCPU-minutes."]}}